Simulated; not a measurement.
{"fragment": "CH3N(CH3)CH2C(CH3)(O)O", "formula": "C5H11NO2", "face": "Cu(111)", "about": "Part of a network of reactions for the thermal atomic layer deposition of Cu on itself. The slab was cut from the crystal at rev-vdW-DF2's lattice (a = 3.608 Å), and is 6.2 Å thick, with its lowest 50% of atoms held. In rev-vdW-DF2's tests of this slab with Cl, CO and an adatom, a finer k-mesh than the energies' moved an energy of adsorption by up to 0.02 eV (1.4%), a wider cell (where the site was the same) by 0.03 eV (2.2%), and more held layers by 0.04 eV (3.0%), where the percentages are of those energies' mean size.", "method": "Plane-wave PAW DFT. rev-vdW-DF2 made the structures and vibrations, from starts that learned potentials proposed, and r²SCAN+rVV10, optB88-vdW and RPBE are single points on those structures. optB88-vdW is close kin to rev-vdW-DF2, so their agreement shows little, and RPBE has no dispersion, so it binds large fragments too weakly. A star marks what is adsorbed. Each fragment is alone in its cell on a clean face, where a film that grows is crowded and rough. Energies are electronic, with no zero-point energy unless they say so. The slab is Cu64, with its lowest 32 atoms held, in a cell of 0.90 nm² by 22.5 Å, with a dipole correction. Its k-mesh is 2×2 shifted for structures and 4×4 shifted for energies, which are extrapolated from a Gaussian smearing of 0.2 eV. Each energy had a search for lower electronic states. rev-vdW-DF2's also tested for a magnet, and the other methods have spin only where it found one. Free molecules and solids were relaxed in rev-vdW-DF2 too, in cells and meshes of their own, and each method has one cutoff for them and the slab. Atoms count as bonded within 1.22 times the sum of their covalent radii plus 0.1 Å, and hollows of different stacking aren't told apart. Wavenumbers are with the slab held still, so by the reduced mass the stretch of a bond to one of its atoms is too low, by up to about half where that atom is much the lighter.", "search": "The learned potential PET-MAD relaxed 112 starts, which were made by docking it at random sites. It then tried 96 changes to the lowest. Another learned potential relaxed 144 more starts. DFT relaxed 5 of the proposed structures.", "known_errors": ["Against 9 binding energies of H, O and small molecules on Ru, Rh and Ir, derived from measurements, the mean absolute error was 0.33 eV (29% of the mean size) in rev-vdW-DF2, 0.49 (43%) in r²SCAN+rVV10, 0.33 (29%) in optB88-vdW and 0.29 (25%) in RPBE. In rev-vdW-DF2, all of them were too strong. RPBE's error is mostly that of NH₃ and two alkanes, which it binds too weakly or not at all. In rev-vdW-DF2, 7 differences between them of over 0.2 eV (0.61 on average) were 25% off, and 100% had the right sign. So rev-vdW-DF2 missed our pass mark (0.2 eV and 25%, with differences under 50% off and 85% right in sign). Trends between faces are barely tested. No measured case had a halogen, a precursor or a large ligand, or was on Mo or a compound.", "A random 75 early fragments were searched again, about three times as hard and from another seed. In rev-vdW-DF2 that found a state over 0.1 eV lower (3% of a mean formation energy) in 6 of them, by at most 0.8 eV. The larger ones among them had had about 50 to 65 starts on PET-MAD, where later ones have 112."], "first_starts_that_became_something_else_on_PET-MAD": {"CH3N(CH3)CH2C(CH3)O* + O*": 5, "CH3N(CH3)CH2OC(CH3)O*": 4, "cyclo[C(CH2N(CH3)2)(CH3)OO]*": 3, "CH3N(CH3)CH2C(O)O* + CH3*": 1}, "formation_energy_eV": {"reaction": "5 CH4(g) + NH3(g) + 2 H2O(g) → CH3N(CH3)CH2C(CH3)(O)O* + 8 H2(g)", "rev-vdW-DF2": 4.79, "r²SCAN+rVV10": 4.89, "optB88-vdW": 4.52, "RPBE": 7.83, "range": "3.31 eV, 60% of their mean size (0.37 eV without RPBE)", "signs": "agree"}, "in_rev-vdW-DF2": {"bonded": "O to 1 Cu; O to 2 Cu", "bonds_to_the_slab_Å": {"O18–Cu(s)": [1.95], "O19–Cu(s)": [1.97, 1.98]}, "own_bonds_Å": {"C1–N5": 1.48, "N5–C6": 1.48, "N5–C10": 1.48, "C10–C13": 1.56, "C13–C14": 1.53, "C13–O18": 1.4, "C13–O19": 1.43}, "bader_charge_e": -1.06, "bader_charges_e": {"C1": 0.3, "N5": -0.92, "C6": 0.28, "C10": 0.3, "C13": 0.98, "C14": 0.03, "O18": -1.07, "O19": -1.06}, "work_function_eV": {"clean": 5.02, "with_it": 4.05}, "d_band_centre_of_the_bonded_atoms_when_clean_eV": -2.44, "largest_move_of_a_slab_atom_Å": 0.21, "wavenumbers_cm-1": "54 68 81 139 162 187 203 225 248 257 288 314 340 356 434 450 458 513 572 631 799 800 840 892 934 985 1001 1048 1079 1095 1128 1141 1162 1216 1293 1333 1343 1376 1401 1413 1422 1425 1426 1438 1441 1451 2864 2875 2885 2938 2963 2974 2998 3011 3016 3022 3025", "poses_and_their_eV_above_it_on_the_structures_mesh": [["O to 1 Cu; O to 2 Cu", 0.0], ["N to 1 Cu; O to 2 Cu (×2)", 0.04], ["O to 2 Cu; O to 1 Cu", 0.05], ["N to 1 Cu; O to 2 Cu (×2)", 0.06], ["N to 1 Cu; O to 1 Cu; O to 2 Cu", 0.08]], "structure_Å": "C1 0.00 0.00 3.09; H2 1.04 -0.23 2.81; H3 -0.09 0.00 4.20; H4 -0.26 1.00 2.71; N5 -0.91 -1.00 2.50; C6 -2.30 -0.63 2.85; H7 -2.41 -0.57 3.95; H8 -2.54 0.35 2.42; H9 -2.99 -1.39 2.47; C10 -0.60 -2.32 3.11; H11 0.49 -2.39 3.23; H12 -1.05 -2.33 4.12; C13 -1.03 -3.63 2.36; C14 -1.13 -4.76 3.39; H15 -1.98 -4.59 4.06; H16 -1.30 -5.70 2.84; H17 -0.21 -4.85 3.97; O18 -2.25 -3.50 1.69; O19 0.04 -3.95 1.47; Cu(s) -1.96 -2.69 -0.06; Cu(s) -0.53 -5.10 -0.03; Cu(s) 0.73 -2.76 0.04"}, "run_times": ["a search for a fragment's poses with the learned potential PET-MAD (83 atoms): 525 s on 16 vCPUs (AMD EPYC).", "relaxations with a learned potential, and not DFT (83 atoms): 27 s on one shared H100.", "rev-vdW-DF2 relaxation of a slab, 6 runs (64 to 83 atoms): 33 to 205 s each on 16 vCPUs (AMD EPYC, Intel Xeon).", "rev-vdW-DF2 single point on a slab, with a search for lower electronic states, 4 runs (64 to 83 atoms): 61 to 391 s each on 16 vCPUs (AMD EPYC, Intel Xeon).", "r²SCAN+rVV10 single point on a slab, with a search for lower electronic states, 2 runs (64 to 83 atoms): 156 to 240 s each on 16 vCPUs (AMD EPYC, Intel Xeon).", "optB88-vdW single point on a slab, with a search for lower electronic states, 2 runs (64 to 83 atoms): 51 to 99 s each on 16 vCPUs (AMD EPYC, Intel Xeon).", "RPBE single point on a slab, with a search for lower electronic states, 2 runs (64 to 83 atoms): 42 to 84 s each on 16 vCPUs (AMD EPYC, Intel Xeon).", "rev-vdW-DF2 force constants of an adsorbate by finite differences in the DFT code, 4 runs (83 atoms): 430 to 1,071 s each on 16 vCPUs (AMD EPYC, Intel Xeon)."]}